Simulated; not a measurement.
{"formula": "Ca2CuTaO6", "space_group": "P2_1/m", "property": "relaxed structure and formation energy", "method": {"name": "r²SCAN", "program": "dft", "known_error": "On oxides and halides in our tests, it missed measured formation enthalpies by 0.07 eV per atom and volumes by 1% on average. Its competing phases and elements may have used any of our builds. Put on one zero, their energies agreed within 0.13 meV per atom in nine of ten, but about one magnetic run in fifty ended in another state."}, "notes": ["A learned potential took the relaxation's first steps, and DFT finished it. No distortion of lower symmetry was looked for, except any that an order of spins or orbitals brings, so the crystal may be unstable against one.", "The values with spin–orbit coupling rest on a further run, with no atom moved. All the others leave it out.", "The hull is built from a list of measured and predicted phases of these elements, in the same method. Most of those were relaxed by a learned potential and then loosely by DFT, which in a few left the potential's cell as it was.", "In our tests the cohesive energies of 22 transition metals missed by 0.4 eV per atom on average, and a compound carries its elements' errors in proportion.", "A label such as Ca1 counts that element's sites, in the structure's order.", "The formation energy is relative to fcc Ca, fcc Cu, bcc Ta and O₂ molecules.", "Our list of phases has no other structure of this formula, so none was compared.", "The relaxed crystal is itself among the listed phases, one from the Materials Project."], "caution": "Some of these results are doubtful; see the notes after them.", "values": {"formation_energy_eV_per_atom": -2.597, "energy_above_hull_meV_per_atom": 97, "cohesive_energy_eV_per_atom": 5.9, "band_gap_eV": 0.0, "states_at_fermi_level_per_eV_per_atom": 0.05, "unenhanced_sommerfeld_coefficient_mJ_per_K2_per_mol_of_atoms": 0.13, "density_g_per_cm3": 5.88, "volume_Å3_per_atom": 11.88, "magnetic_order": "none", "formation_energy_with_spin_orbit_eV_per_atom": -2.596, "band_gap_with_spin_orbit_eV": 0.0, "states_at_fermi_level_with_spin_orbit_per_eV_per_atom": 0.05, "dimensions_of_bonding": 3, "is_polar": false, "nearest_neighbours_Å": {"Cu–O": 1.85, "Ta–O": 1.95, "Ca–O": 2.31}, "neighbours": {"Ca1": "8 O at 2.31 to 2.76 Å", "Ca2": "8 O at 2.38 to 2.77 Å [1 more O at 3.22 Å]", "Cu": "6 O (2 at 1.85, 2 at 1.96 and 2 at 2.49 Å) [CuO₆ octahedron, uneven bonds, angles 85 to 95°]", "Ta": "6 O (2 at 1.95, 2 at 1.96 and 2 at 2.01 Å) [TaO₆ octahedron]", "O1": "2 Cu at 1.96 Å (145° apart) and 2 Ca at 2.31 and 2.38 Å", "O2": "2 Ta at 1.96 Å (146° apart) and 2 Ca at 2.33 and 2.63 Å", "O3": "1 Ta at 1.95 Å, 3 Ca (1 at 2.33, 1 at 2.43 and 1 at 2.56 Å) and 1 Cu at 2.49 Å", "O4": "1 Cu at 1.85 Å, 1 Ta at 2.01 Å (Cu–O–Ta 145°) and 3 Ca (1 at 2.38, 1 at 2.76 and 1 at 2.77 Å)"}, "shortest_distances_of_other_pairs_Å": {"Ca–Cu": 3.1, "Ca–Ta": 3.22, "Ca–Ca": 3.67, "Cu–Ta": 3.68, "Cu–Cu": 3.75, "Ta–Ta": 3.75}, "lowest_mixture_of_other_formulas": [{"formula": "Ca4Ta2O9", "space_group": "P2_1/c", "share_of_atoms": 0.375, "formation_energy_eV_per_atom": -3.342, "structure_is_from": "the Materials Project"}, {"formula": "CaCu2O4", "space_group": "I4_1/a", "share_of_atoms": 0.35, "formation_energy_eV_per_atom": -1.502, "structure_is_from": "the Materials Project"}, {"formula": "Ca2Ta2O7", "space_group": "P2_1", "share_of_atoms": 0.275, "formation_energy_eV_per_atom": -3.328, "structure_is_by_analogy": true}], "energy_above_that_mixture_meV_per_atom": 97}, "structure": {"cell": {"a": 5.526, "b": 7.495, "c": 5.807, "beta": 99.09}, "sites": [["Ca", "2e", 0.0077, 0.25, 0.5765], ["Ca", "2e", 0.5347, 0.25, 0.0559], ["Cu", "2a", 0, 0, 0], ["Ta", "2d", 0.5, 0, 0.5], ["O", "2e", 0.0997, 0.25, 0.979], ["O", "2e", 0.3965, 0.25, 0.4683], ["O", "4f", 0.2288, 0.5477, 0.6681], ["O", "4f", 0.2937, 0.5482, 0.1897]], "relaxed_in": "r²SCAN", "before_relaxation": {"source": "a calculated one from the Alexandria database", "space_group": "P2_1/m", "cell": {"a": 5.625, "b": 7.562, "c": 5.899, "beta": 99.97}, "sites": [["Ca", "2e", 0.0127, 0.25, 0.5744], ["Ca", "2e", 0.5354, 0.25, 0.0587], ["Cu", "2a", 0, 0, 0], ["Ta", "2d", 0.5, 0, 0.5], ["O", "2e", 0.1016, 0.25, 0.9734], ["O", "2e", 0.3957, 0.25, 0.4684], ["O", "4f", 0.2298, 0.5491, 0.6616], ["O", "4f", 0.2995, 0.5467, 0.1857]]}}, "notes_on_the_results": {"notes": ["The states at the Fermi level are averaged over about 0.1 eV. Its bands overlap so little that this average may be what gives it most of them, so they and the Sommerfeld coefficient are only rough.", "Through its 8 O, Ca1 shares faces with 2 Cu, edges with 4 Ca and 4 Ta, and corners with 6 Ca and 2 Cu. Through its 8 O, Ca2 shares faces with 2 Ta, edges with 4 Ca and 4 Cu, and corners with 6 Ca and 2 Ta. Through its 6 O, Cu shares faces with 2 Ca, edges with 4 Ca, and corners with 2 Ca, 2 Cu (Cu–O–Cu 145°) and 4 Ta. Through its 6 O, Ta shares faces with 2 Ca, edges with 4 Ca, and corners with 2 Ca, 4 Cu and 2 Ta (Ta–O–Ta 146°).", "No lower state came from starting with parallel or opposed spins.", "Any gap is under 0.05 eV, as the valence and conduction bands touch or nearly do. They are at most 0.02 eV apart.", "With spin–orbit coupling any gap is at most 0.03 eV.", "Its bands, in r²SCAN, touch or overlap only slightly, and that functional can close a real gap."]}, "run_times": {"relaxation_and_ground_state": ["The learned potential PET-MAD, first guess at the structure, which DFT may not use (20 atoms): 17 s on 4 vCPUs (AMD EPYC).", "r²SCAN single point (20 atoms, 36 k-points, spin-polarised): 23 s on 4 vCPUs (AMD EPYC).", "r²SCAN single point, 18 runs: from 7 s (20 atoms, 120 k-points, light settings) to 50 s (40 atoms, 60 k-points, spin-polarised, light settings) on 16 vCPUs (AMD EPYC), summing to 5.4 min.", "r²SCAN relaxation (20 atoms, 168 k-points, 7 steps): 21 s on 16 vCPUs (AMD EPYC).", "r²SCAN single point with band energies, 3 runs (20 atoms, 192 k-points): from 10 s (bands at 10 k-points) to 26 s (bands at 281 k-points) on 16 vCPUs (AMD EPYC), summing to 49 s.", "r²SCAN single point with density of states (20 atoms, 90 k-points, 720-point k-mesh for the density of states): 21 s on 16 vCPUs (AMD EPYC).", "r²SCAN+SOC single point with density of states (20 atoms, 90 k-points, 720-point k-mesh for the density of states): 5.7 min on 16 vCPUs (AMD EPYC).", "r²SCAN+SOC single point with band energies (20 atoms, 90 k-points, bands at 13 k-points): 24 s on 16 vCPUs (AMD EPYC).", "Together these used 3.5 vCPU-hours."]}}